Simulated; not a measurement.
{"formula": "ZnNiGeO4", "space_group": "P4_122", "property": "effective masses", "method": {"name": "r²SCAN+U without spin–orbit coupling or phonons, as the bare bands' conductivity masses, averaged over each edge's carriers at 300 K", "program": "The DFT code and BoltzTraP2 26.3.1"}, "notes": ["A carrier's mass is the harmonic mean over directions.", "The distance to the next band is the least at one k-point, among the states within 0.1 eV of the edge.", "The moments are held in their order, which a real crystal may have lost at 300 K. Another order, even of nearly the same energy, can halve or double a heavy mass.", "These masses can depend strongly on the U, and with the same U two codes differed by a quarter in one of our tests. Real carriers in such a crystal may hop as small polarons, which are left out.", "The remaining notes are on the crystal's structure and ground state.", "In our tests on oxides of divalent Mn or Ni, the gap in r²SCAN with a U was mostly too narrow, by up to 1.8 eV.", "r²SCAN+U can choose the wrong magnetic order, or give one to a crystal that really has none."], "caution": "Some of these results are doubtful; see the notes after them.", "structure": {"cell": {"a": 5.858, "c": 8.282}, "sites": [["Zn", "4a", 0, 0.2508, 0], ["Ni", "4b", 0.5, 0.2507, 0], ["Ge", "4c", 0.2515, 0.2515, 0.375], ["O", "8d", -0.0016, 0.2524, 0.7474], ["O", "8d", 0.2526, 0.4983, 0.5007]], "relaxed_in": "r²SCAN+U (U = 2.4 eV on Ni)", "starting_structure": "a calculated one from the Open Quantum Materials Database"}, "values": {"electron_mass_mₑ": 0.31, "electron_density_of_states_mass_mₑ": 0.3, "effective_density_of_conduction_states_at_300_K_per_cm3": 4.1e+18, "distance_to_the_next_conduction_band_of_its_spin_eV": 1.39, "hole_mass_mₑ": 4.7, "hole_masses_by_direction_mₑ": {"in the ab plane": 7.0, "along c": 2.8}, "hole_density_of_states_mass_mₑ": 7.7, "effective_density_of_valence_states_at_300_K_per_cm3": 5.4e+20, "distance_to_the_next_valence_band_of_its_spin_eV": 0.0}, "ground_state": {"method": "r²SCAN+U", "program": "dft", "energy_above_hull_meV_per_atom": 48, "magnetic_order": "antiferromagnetic"}, "notes_on_the_results": {"notes": ["Two bands of one spin meet at the valence top, to within 5 meV.", "The magnetic cell is twice as large as the crystal's primitive cell. That folds the bands, so the next band can be the same one, brought from another wavevector.", "The remaining notes are on the crystal's structure and ground state.", "The crystal lies 48 meV per atom above another structure of this formula, one from OQMD in space group P4_122 too but with its atoms arranged differently."], "on_the_method": {"known_error": "We have no test on magnets or on bands as narrow as its holes', whose masses depend strongly on the functional and the U, and whose real carriers often hop as small polarons."}}, "run_times": {"this_property": ["r²SCAN+U single point with band energies, 9 runs (56 atoms, 96 k-points, spin-polarised): from 62 s (bands at 1 k-point) to 7.2 min (bands at 181 k-points) on 16 vCPUs, summing to 39 min.", "BoltzTraP2, band interpolation and Boltzmann transport (56 atoms, 22 bands, 319 irreducible k-points): 14 s on 4 vCPUs (AMD EPYC).", "Together these used 10 vCPU-hours."]}}